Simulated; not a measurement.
{"formula": "Pt2Te3", "space_group": "R-3m", "property": "vacancy", "of": {"defect": "Te vacancy", "site": ["Te", "6c", 0, 0, 0.3584], "charge": 0}, "method": {"name": "r²SCAN+rVV10 supercell, relaxed in a fixed cell", "program": "dft", "known_error": "In 25 pure metals the vacancy's energy was 0.3 eV from the measured one on average and up to 1.1 eV off; no alloy or metallic compound was checked, and of magnetic compounds only two oxides, whose O vacancies were 0.3 and 0.9 eV too high."}, "notes": ["It is in a supercell of 70 atoms that repeats every 10.6 Å.", "In the compound the chemical potential of Te is at most its element's, and wherever it is lower, the vacancy costs less by as much.", "An element's sites are numbered in the order in which the structure lists them.", "The values leave out spin–orbit coupling."], "structure": {"cell": {"a": 4.012, "c": 51.653}, "sites": [["Pt", "6c", 0, 0, 0.0514], ["Pt", "6c", 0, 0, 0.1526], ["Te", "6c", 0, 0, 0.2551], ["Te", "6c", 0, 0, 0.3584], ["Te", "6c", 0, 0, 0.4625]], "relaxed_in": "r²SCAN+rVV10", "starting_structure": "a measured one from the Crystallography Open Database"}, "values": {"formation_energy_with_its_atom_put_in_its_element_eV": 2.02, "the_same_with_no_atom_moved_eV": 2.28, "element_as": "trigonal Te (space group P3_121)", "change_of_net_moment_muB": 0.0}, "ground_state": {"method": "r²SCAN+rVV10", "program": "dft", "energy_above_hull_meV_per_atom": 0, "magnetic_order": "none"}, "notes_on_the_results": {"notes": ["Of the sites that DFT relaxed, the cheapest is Te2.", "Relaxing moves the nearest atoms: 3 Pt by 0.05 Å outwards on average.", "A learned potential (PET-OMat) gave DFT its first guesses, and found no other low minimum by pushing the atoms around this vacancy. Also relaxed: Te1, 0.03 eV higher (its largest move is Te's 0.10 Å); Te3, 0.40 eV higher (its largest move is Te's 0.26 Å)."]}, "run_times": {"this_property": ["The learned potential PET-OMat, relaxations of a supercell with a vacancy (69 atoms, 3 defect positions): 47 s on 16 vCPUs (AMD EPYC).", "r²SCAN+rVV10 relaxation in a fixed cell, 4 runs (12 k-points): from 1.7 min (70 atoms, 4 steps) to 2.4 min (69 atoms, 5 steps) on 16 vCPUs (AMD EPYC), summing to 7.9 min.", "r²SCAN+rVV10 single point, 12 runs: from 34 s (10 atoms, 756 k-points) to 7.3 min (69 atoms, 108 k-points) on 16 vCPUs (AMD EPYC), summing to 34 min.", "r²SCAN+rVV10 single point (10 atoms, 84 k-points): 13 s on 4 vCPUs (AMD EPYC).", "Together these used 11 vCPU-hours.", "Its runs, timed or not, include those on the perfect crystal, but not any shared ones behind its element's energy."]}}